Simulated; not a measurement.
{"formula": "Pb3(SeO3)2I2", "space_group": "C2/c", "property": "relaxed structure and formation energy", "method": {"name": "r²SCAN", "program": "dft", "known_error": "On oxides and halides in our tests, it missed measured formation enthalpies by 0.07 eV per atom and volumes by 1% on average. Its competing phases and elements may have used one too. Put on one zero, their energies agreed within 0.13 meV per atom in nine of ten, but about one magnetic run in fifty ended in another state."}, "notes": ["A learned potential took the relaxation's first steps, and DFT finished it. No distortion of lower symmetry was looked for, except any that an order of spins or orbitals brings, so the crystal may be unstable against one.", "The values with spin–orbit coupling rest on a further run, with no atom moved. All the others leave it out. In our tests on four compounds of Pb, formation energies lay 0.12 eV per atom below measured enthalpies on average without the coupling, and 0.03 below with it.", "The hull is built from a list of measured and predicted phases of these elements, in the same method. Most of those were relaxed by a learned potential and then loosely by DFT, which in a few left the potential's cell as it was.", "Without spin–orbit coupling, which lowers free atoms of Tl, Pb, Bi and Po, the cohesive energy is too high.", "A label such as Pb1 counts that element's sites, in the structure's order.", "The formation energy is relative to fcc Pb, trigonal Se, solid I₂ and O₂ molecules.", "Our list of phases has no other structure of this formula, so none was compared.", "The gap in r²SCAN is typically 20 to 30% too narrow, by our tests.", "With spin–orbit coupling a gap in r²SCAN is usually too narrow, so it needn't be nearer the real one than the gap without."], "caution": "Some of these results are doubtful; see the notes after them.", "values": {"formation_energy_eV_per_atom": -1.045, "energy_above_hull_meV_per_atom": 0, "cohesive_energy_eV_per_atom": 3.59, "band_gap_eV": 3.16, "gap_is_direct": false, "least_direct_gap_eV": 3.18, "density_g_per_cm3": 6.56, "volume_Å3_per_atom": 21.98, "magnetic_order": "none", "formation_energy_with_spin_orbit_eV_per_atom": -0.966, "band_gap_with_spin_orbit_eV": 2.65, "least_direct_gap_with_spin_orbit_eV": 2.72, "dimensions_of_bonding": 3, "is_polar": false, "nearest_neighbours_Å": {"Se–O": 1.68, "Pb–O": 2.51, "Pb–I": 3.22}, "neighbours": {"Pb1": "6 O (2 at 2.58, 2 at 2.62 and 2 at 2.84 Å) and 2 I at 3.37 Å", "Pb2": "5 O at 2.51 to 2.85 Å and 3 I (1 at 3.22, 1 at 3.57 and 1 at 3.58 Å) [PbO₅I₃ square antiprism]", "Se": "3 O (1 at 1.68, 1 at 1.72 and 1 at 1.75 Å) [SeO₃ trigonal pyramid]", "I": "4 Pb at 3.22 to 3.58 Å", "O1": "1 Se at 1.68 Å and 2 Pb at 2.59 and 2.62 Å", "O2": "1 Se at 1.72 Å and 3 Pb (1 at 2.51, 1 at 2.84 and 1 at 2.85 Å)", "O3": "1 Se at 1.75 Å and 3 Pb (1 at 2.53, 1 at 2.58 and 1 at 2.62 Å)"}, "shortest_distances_of_other_pairs_Å": {"Pb–Se": 3.35, "Pb–Pb": 3.98}, "lowest_mixture_of_other_formulas": [{"formula": "PbSeO3", "space_group": "P2_1/m", "share_of_atoms": 0.769, "formation_energy_eV_per_atom": -1.117, "structure_is_from": "the Materials Project"}, {"formula": "PbI2", "space_group": "P6_3mc", "share_of_atoms": 0.231, "formation_energy_eV_per_atom": -0.768, "structure_is_from": "the Materials Project"}], "energy_above_that_mixture_meV_per_atom": -8}, "measured": ["Measured on Pb3(SeO3)2I2 (monoclinic): density 6.84 g/cm³ (calculated from X-ray cell)."], "structure": {"cell": {"a": 13.522, "b": 5.794, "c": 14.618, "beta": 93.76}, "sites": [["Pb", "4e", 0, 0.0772, 0.25], ["Pb", "8f", 0.2056, 0.4758, 0.8455], ["Se", "8f", 0.1018, 0.491, 0.6313], ["I", "8f", 0.1403, 0.0109, 0.946], ["O", "8f", 0.0171, 0.4515, 0.3501], ["O", "8f", 0.1368, 0.2683, 0.7043], ["O", "8f", 0.1555, 0.2853, 0.1978]], "relaxed_in": "r²SCAN", "before_relaxation": {"source": "a calculated one from the Materials Project", "space_group": "C2/c", "cell": {"a": 13.715, "b": 5.82, "c": 14.636, "beta": 93.44}, "sites": [["Pb", "4e", 0, 0.0681, 0.25], ["Pb", "8f", 0.2058, 0.4815, 0.8461], ["Se", "8f", 0.1042, 0.4932, 0.6286], ["I", "8f", 0.1399, 0.0073, 0.9471], ["O", "8f", 0.0159, 0.4556, 0.3549], ["O", "8f", 0.139, 0.2653, 0.7017], ["O", "8f", 0.1549, 0.2809, 0.1986]]}}, "notes_on_the_results": {"notes": ["Through its 2 I and 6 O, Pb1 shares faces with 2 Pb, edges with 4 Pb and 2 Se, and corners with 2 Pb and 2 Se. Through its 3 I and 5 O, Pb2 shares a face with 1 Pb, edges with 6 Pb and 1 Se, and corners with 3 Pb and 3 Se. Through its 3 O, Se shares edges with 2 Pb, and corners with 4 Pb.", "The relaxed crystal is itself among the listed phases, one from the Materials Project, and the Materials Project or the COD lists a sample in its space group.", "No moments survive from a start with parallel spins.", "The band gap is indirect, from a point near k = (0.25, 0, −0.25) to the zone-boundary point k = (1, 0, 0). The least direct gap lies at the zone-boundary point k = (1, 0, 0). Here k is in the reciprocal axes of the conventional cell.", "Its band edges weren't searched for again with spin–orbit coupling, so its gap with that may be too wide."]}, "run_times": {"relaxation_and_ground_state": ["r²SCAN single point, 2 runs (26 atoms): 15 s (12 k-points) and 37 s (16 k-points, spin-polarised) on 4 vCPUs (AMD EPYC).", "r²SCAN relaxation, 2 runs (26 atoms): 21 s (16 k-points, 8 steps) and 22 s (80 k-points, 2 steps) on 16 vCPUs (AMD EPYC).", "r²SCAN single point with band energies, 3 runs (26 atoms, 16 k-points): from 7 s (bands at 10 k-points) to 18 s (bands at 51 k-points) on 16 vCPUs (AMD EPYC), summing to 36 s.", "r²SCAN+SOC single point with band energies (26 atoms, 12 k-points, bands at 12 k-points): 28 s on 16 vCPUs (AMD EPYC).", "Together these used 32 vCPU-minutes."]}}